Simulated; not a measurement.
{"formula": "BaMoO4", "space_group": "I4_1/a", "property": "the elastic constants, and the bulk, shear and Young's moduli", "method": {"name": "small strains, starting from the crystal as relaxed in vdW-DF2", "program": "VASP 6.6.1", "run_in": "vdW-DF2", "as_run": ["VASP strained the relaxed crystal, in vdW-DF2."], "in_general": "The cell is strained slightly along each independent direction, its atoms are relaxed, and the elastic constants are read from the stresses, in the ground state's own method and magnetic order. The moduli are Hill's means for a dense polycrystal at 0 K. They say how a perfect crystal gives at first, and nothing of when it yields or breaks. Our DFT code, VASP or ABINIT gives the forces and stresses, and our own scripts fit the constants to them. Outside our DFT code they also relax the atoms, and they correct VASP's stress for its cutoff."}, "notes": ["VASP strained the relaxed crystal, in vdW-DF2."], "structure": {"origin_choice": 2, "cell": {"a": 5.731, "c": 13.063}, "sites": [["Ba", "4a", 0, 0.25, 0.125], ["Mo", "4b", 0, 0.25, 0.625], ["O", "16f", 0.1183, 0.0162, 0.702]], "relaxed_in": "vdW-DF2", "starting_structure": "a measured one from the Crystallography Open Database"}, "values": {"bulk_modulus_in_GPa": 58, "shear_modulus_in_GPa": 25, "Young's_modulus_in_GPa": 65}, "notes_on_the_results": {"notes": ["Elastic constants in GPa (atoms relaxed under strains of about 1%, x along a and y in the plane of a and b): C₁₁ = 89.4, C₁₂ = 48.9, C₁₃ = 41.3, C₃₃ = 82.8, C₄₄ = 27.8, C₆₆ = 31.7, C₁₆ = −9.8.", "A polycrystal, by Hill's mean: bulk modulus 58.1 GPa, shear modulus 24.9 GPa, Young's modulus 65.4 GPa, Poisson's ratio 0.31."]}, "run_times": {"this_calculation": ["The learned potential PET-OMat, finite-difference Hessian to precondition DFT's relaxation, 5 runs (12 atoms): 9 to 12 s each on 4 vCPUs (Intel Xeon), summing to 53 s.", "VASP, vdW-DF2 relaxation in a fixed cell for the elastic constants, 5 runs (12 atoms, 75 k-points): from 1.8 min (2 steps) to 8.0 min (4 steps) on 16 vCPUs, summing to 26 min.", "Together these used 6.9 vCPU-hours."]}}